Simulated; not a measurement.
{"formula": "CsPbCl3", "space_group": "Pm-3m", "property": "relaxed structure and ground state", "method": {"name": "PBE+D3", "program": "dft", "in_general": "The crystal is relaxed with density functional theory in a plane-wave PAW code, using PBE+D3, with spin. That is PBE, a GGA functional, with the D3(BJ) correction for dispersion forces. DFT starts from a learned potential's guess (PET-MAD or PET-OMat) where that lies near the starting structure, and from the starting structure too where the guess goes far. A few collinear magnetic orders are tried wherever a moment survives, and the relaxation keeps the starting symmetry unless such an order lowers it. All this is at 0 K, for perfectly ordered crystals, without zero-point energy, spin–orbit coupling or a Hubbard U.", "caveats": ["Spin–orbit coupling, which is left out, may narrow this gap. In our tests on 186 insulators with lead, pooled over methods from PBE and r²SCAN to hybrids and G₀W₀, it took 0.3 eV off the gap in the median, and up to 1.4."]}, "structure": {"cell": {"a": 5.668}, "sites": [["Cs", "1a", 0, 0, 0], ["Pb", "1b", 0.5, 0.5, 0.5], ["Cl", "3c", 0, 0.5, 0.5]], "relaxed_in": "PBE+D3", "starting_structure": "a calculated one from the Materials Project", "before_relaxation": {"space_group": "Pm-3m", "cell": {"a": 5.68}, "sites": [["Cs", "1a", 0, 0, 0], ["Pb", "1b", 0.5, 0.5, 0.5], ["Cl", "3c", 0, 0.5, 0.5]]}}, "values": {"volume_Å3_per_atom": 36.42, "density_g_per_cm3": 4.07, "formation_energy_eV_per_atom": -1.651, "band_gap_eV": 2.07, "least_direct_gap_eV": 2.07, "magnetic_order": "none"}, "notes_on_the_results": {"notes": ["Relaxed CsPbCl₃: space group Pm-3m, 5 atoms in the primitive cell, 36.42 Å³ per atom, 4.07 g/cm³", "Neighbours: Cs has 12 Cl at 4.01 Å [CsCl₁₂ cuboctahedron]. Pb has 6 Cl at 2.83 Å [PbCl₆ octahedron]. Cl has 2 Pb at 2.83 Å (180° apart) and 4 Cs at 4.01 Å.", "Formation energy: −1.651 eV per atom, from bcc Cs (space group Im-3m), fcc Pb (space group Fm-3m) and Cl₂ molecules.", "Magnetism: no moments survive from a start with parallel spins.", "Band gap (PBE+D3): 2.07 eV, direct, at R. Spin–orbit coupling, which is left out, may narrow this gap. In our tests on 186 insulators with lead, pooled over methods from PBE and r²SCAN to hybrids and G₀W₀, it took 0.3 eV off the gap in the median, and up to 1.4."]}, "run_times": {"this_calculation": ["PBE+D3 single point (5 atoms, 54 k-points, spin-polarised): 2 s on 4 vCPUs (AMD EPYC).", "PBE+D3 relaxation, 2 runs (5 atoms, 4 steps): 3 s (54 k-points) and 14 s (256 k-points) on 4 vCPUs.", "PBE+D3 single point with band energies, 2 runs (5 atoms, 54 k-points): 2 s (bands at 2 k-points) and 3 s (bands at 28 k-points) on 4 vCPUs (AMD EPYC).", "s-dftd3, D3 dispersion energies at several volumes (5 atoms): 1 s on 4 vCPUs (AMD EPYC).", "Together these used 1.7 vCPU-minutes."]}}